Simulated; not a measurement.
{"formula": "SrAl4O7", "space_group": "Pmn2_1", "property": "dielectric response", "method": {"name": "r²SCAN perturbation theory, at 0 K", "program": "dft", "known_error": "In our tests against measurements, in r²SCAN, electronic permittivities of main-group and closed-shell compounds were typically 4% too high (65 crystals), and static ones under 20 were 4% off (85, mostly measured at room temperature)."}, "notes": ["The indices and the reflectance, at normal incidence, hold well below the gap and above the vibrations, and the polarisability is by Clausius and Mossotti's relation. A single permittivity is a mean over directions, and the single index and the reflectance follow from the mean electronic permittivity. The principal indices are listed lowest first, and the birefringence is their spread.", "Tensors have x along a and y in the plane of a and b, and a Born tensor is that of the atom at its site's listed position, with a row for each direction of the field. An element's sites are numbered in the structure's order.", "The listed frequencies are harmonic, at Γ and transverse, with each degenerate set given once. Stability away from Γ wasn't calculated.", "The static permittivity is for a cell that keeps its shape, so it leaves out any part from a piezoelectric strain.", "The remaining notes are on the crystal's structure and ground state.", "The gap in r²SCAN is typically 20 to 30% too narrow, by our tests."], "values": {"static_permittivity": 11.3, "electronic_permittivity": 2.67, "ionic_permittivity": 8.58, "refractive_index": 1.63, "principal_refractive_indices": [1.628, 1.637, 1.638], "birefringence": 0.01, "reflectance_below_the_gap": 0.058, "electronic_polarisability_Å3_per_formula_unit": 13.6, "static_permittivity_tensor": [[9.7, 0, 0], [0, 13.0, 0], [0, 0, 11.0]], "electronic_permittivity_tensor": [[2.65, 0, 0], [0, 2.68, 0], [0, 0, 2.68]], "born_charges_e": [{"site": "Sr", "mean": 2.52, "tensor": [[2.51, 0, 0], [0, 2.58, 0.03], [0, 0.03, 2.48]]}, {"site": "Al1", "mean": 2.52, "tensor": [[2.52, -0.06, 0.12], [-0.04, 2.54, 0.07], [0.05, 0.04, 2.49]]}, {"site": "Al2", "mean": 2.5, "tensor": [[2.43, 0.03, 0.08], [-0.02, 2.44, -0.01], [0, 0.01, 2.63]]}, {"site": "O1", "mean": -1.82, "tensor": [[-2.23, 0, 0], [0, -1.64, 0.33], [0, 0.32, -1.59]]}, {"site": "O2", "mean": -1.76, "tensor": [[-1.76, -0.01, -0.2], [-0.06, -1.48, -0.19], [-0.2, -0.2, -2.06]]}, {"site": "O3", "mean": -1.79, "tensor": [[-1.79, 0.23, -0.16], [0.29, -2.13, -0.16], [-0.13, -0.12, -1.45]]}, {"site": "O4", "mean": -1.82, "tensor": [[-1.55, -0.33, 0.24], [-0.31, -1.84, -0.1], [0.24, -0.1, -2.06]]}], "infrared_active_frequencies_cm-1": [50, 56, 73, 89, 103, 110, 162, 165, 173, 175, 176, 201, 221, 243, 267, 295, 303, 310, 317, 343, 343, 374, 392, 394, 400, 406, 414, 449, 464, 534, 552, 609, 613, 623, 635, 649, 673, 698, 699, 718, 722, 729, 730, 749, 765, 856, 857, 866, 873, 879, 905, 966], "permittivity_that_each_adds": [1.36, 2.2, 0.0, 1.79, 0.42, 0.65, 0.03, 0.02, 0.02, 0.06, 0.05, 0.02, 0.0, 0.0, 0.01, 0.0, 0.05, 0.13, 0.12, 0.1, 0.18, 0.12, 0.01, 0.05, 0.02, 0.02, 0.03, 0.02, 0.0, 0.0, 0.0, 0.01, 0.0, 0.02, 0.11, 0.03, 0.17, 0.04, 0.04, 0.04, 0.0, 0.14, 0.12, 0.03, 0.04, 0.0, 0.07, 0.04, 0.16, 0.03, 0.0, 0.0], "other_optical_frequencies_cm-1": [75, 124, 143, 179, 222, 282, 316, 362, 382, 468, 612, 685, 710, 727, 837, 877, 936], "highest_polar_longitudinal_frequency_cm-1": 978}, "measured": ["Measured on SrAl4O7 (C2/c): refractive index 1.623 (at 589 nm, middle principal value).", "Measured on SrAl4O7 (C2/c): refractive index 1.614 (at 589 nm, least principal value)."], "structure": {"cell": {"a": 12.759, "b": 5.13, "c": 4.879}, "sites": [["Sr", "2a", 0, 0.1382, 0], ["Al", "4b", 0.1186, 0.6739, 0.4429], ["Al", "4b", 0.249, 0.1751, 0.4315], ["O", "2a", 0, 0.794, 0.327], ["O", "4b", 0.1312, 0.7431, 0.7907], ["O", "4b", 0.1349, 0.3459, 0.3608], ["O", "4b", 0.2235, 0.8589, 0.2882]], "relaxed_in": "r²SCAN", "starting_structure": "a calculated one from the Alexandria database"}, "ground_state": {"method": "r²SCAN", "program": "dft", "energy_above_hull_meV_per_atom": 81, "magnetic_order": "none"}, "notes_on_the_results": {"notes": ["Of the 8.58 that the ions add to the mean permittivity, 2.20 comes from the vibration at 56 cm⁻¹ (kinetic energy 87% Sr), 1.79 from that at 89 cm⁻¹ (66% Sr, 22% O and 12% Al) and 1.36 from that at 50 cm⁻¹ (90% Sr). The polar vibrations' mean frequency, weighted by what each adds and taken over inverse squares, is 74 cm⁻¹.", "The lowest optical vibration's kinetic energy is 90% Sr, and the highest one's 61% O and 39% Al.", "The remaining notes are on the crystal's structure and ground state.", "Another structure of this formula, a measured one (COD 9007445) in space group C2/c, lies 68 meV per atom below the crystal."]}, "run_times": {"this_property": ["r²SCAN DFPT Γ-point phonons, permittivity and Born charges with their ground state (24 atoms, 32 k-points, further k-points of its own for the field's response): 53 s on 16 vCPUs (AMD EPYC)."]}}